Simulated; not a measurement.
{"formula": "TiFe4Sn", "space_group": "F-43m", "property": "surface energy and work function", "of": {"face": "(1 0 0)", "terminations": ["Sn, with 2 Fe at 0.87 Å beneath it as cut", "2 Fe, with Ti at 0.87 Å beneath it as cut"]}, "method": {"name": "r²SCAN on a slab", "program": "dft", "known_error": "In our r²SCAN tests on four faces of Fe and Ni, work functions were 0.25 to 1.0 eV too low, and Fe's mean surface energy matched measurement; other magnets' are untested."}, "notes": ["The slab was started in the crystal's magnetic order, and no other was tried at the face.", "The surface stress is rough: in our test on one face of a metal, it went from 0.8 to 1.9 N/m with the mesh and the thickness.", "The moments are sizes, for each element's outermost atoms, however deep those lie. Each is within a sphere whose radius is about 0.4 of its atom's shortest bond, so a change in that bond at the face changes the value by that alone.", "The cut breaks 25.0 Fe–Sn (2.87 Å), 16.7 Fe–Fe (2.45 Å), 16.7 Ti–Fe (2.87 Å) and 8.3 Ti–Sn (3.00 Å) bonds per nm², for the two new faces together.", "The slab's two sides differ, so its energy and stress are their means, and any pair of numbers is in the order of the terminations.", "The slab is bare and stoichiometric. A learned potential (PET-OMat) chose its cut and starting positions, from which r²SCAN relaxed it, with its middle held. A reconstruction may have been missed, and no other thickness was tried.", "The values leave out spin–orbit coupling.", "The remaining notes are on the crystal's structure and ground state.", "r²SCAN puts the magnetic metals Cr, Fe and Co too low in energy beside many of their compounds, so one that has been made can seem unstable, most of all where that element is among its competing phases.", "r²SCAN can give a metal moments that are too large, or that the real one lacks, and can choose the wrong order."], "values": {"mean_surface_energy_J_per_m2": 2.06, "work_function_eV": [4.63, 4.15], "mean_tensile_surface_stress_averaged_over_directions_N_per_m": 1.5, "outer_atoms_move_out_from_slab_middle_A": [{"Sn": -0.09}, {"Fe": -0.03}], "moment_within_spheres_of_topmost_atoms_μB": [{"Fe": 2.91, "Ti": 1.15}, {"Fe": 2.98, "Ti": 1.3}], "their_moment_within_spheres_in_the_crystal_μB": [{"Fe": 2.55, "Ti": 1.26}, {"Fe": 2.55, "Ti": 1.26}]}, "structure": {"cell": {"a": 6.923}, "sites": [["Ti", "4a", 0, 0, 0], ["Fe", "16e", 0.6251, 0.6251, 0.6251], ["Sn", "4c", 0.25, 0.25, 0.25]], "relaxed_in": "r²SCAN", "starting_structure": "a calculated one from the Alexandria database", "slab": {"atoms": 18, "thickness_A": 10.4, "surface_cell": {"a": 4.89, "b": 4.89, "gamma": 90.0}}}, "ground_state": {"method": "r²SCAN", "program": "dft", "energy_above_hull_meV_per_atom": 6, "magnetic_order": "ferrimagnetic"}, "notes_on_the_results": {"notes": ["Another cut of this face gives 2.06 J/m²."]}, "run_times": {"this_property": ["The learned potential PET-OMat, first guess at the structure, which DFT may not use (6 atoms): 12 s on 4 vCPUs (AMD EPYC).", "The learned potential PET-OMat, screening and relaxations of candidate slabs, 3 runs (at most 96 atoms): from 31 s (1 face) to 2.4 min (7 faces) on 16 vCPUs, summing to 3.5 min.", "r²SCAN relaxation in a fixed cell, 6 runs (spin-polarised, cell with vacuum): from 56 s (18 atoms, 64 k-points, 4 steps) to 4.8 min (36 atoms, 36 k-points, 5 steps) on 16 vCPUs (Intel Xeon), summing to 16 min.", "r²SCAN single point, 8 runs (spin-polarised): from 35 s (18 atoms, 144 k-points, cell with vacuum) to 5.0 min (36 atoms, 84 k-points, cell with vacuum) on 16 vCPUs (Intel Xeon), summing to 24 min.", "r²SCAN single point, 3 runs (6 atoms, spin-polarised): from 3.4 min (2,736 k-points) to 5.8 min (2,592 k-points) on 4 vCPUs (Intel Xeon), summing to 13 min.", "Together these used 12 vCPU-hours.", "These runs were for 6 cuts of its faces together."]}}